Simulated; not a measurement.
{"formula": "YMg6Ag2", "space_group": "P4/mmm", "property": "electric field gradients and quadrupole couplings", "method": {"name": "r²SCAN", "program": "dft", "known_error": "In our tests on 74 crystals, 83 quadrupole couplings of various elements lay typically 10% from the measured ones, and within 25% four times in five, though small ones can be far off."}, "notes": ["The gradients are for atoms at rest. Vzz is the tensor's principal value of largest size. A coupling is the size of eQVzz/h, for the isotope's tabulated quadrupole moment Q (Stone, IAEA, INDC(NDS)-0833, 2021). A site's number counts its element's sites in the structure's order."], "caution": "Some of these results are doubtful; see the notes after them.", "values": {"sites": {"Y": {"Vzz_1e21_V_per_m2": 2.85, "asymmetry": 0.0}, "Mg1": {"Vzz_1e21_V_per_m2": -0.32, "asymmetry": 0.0, "Vzz_axis": "along c", "isotope": "25Mg", "quadrupole_coupling_size_MHz": 1.53, "highest_NQR_line_MHz": 0.46}, "Mg2": {"Vzz_1e21_V_per_m2": -0.03}, "Mg3": {"Vzz_1e21_V_per_m2": 0.64, "asymmetry": 0.18, "Vzz_axis": "at right angles to c", "isotope": "25Mg", "quadrupole_coupling_size_MHz": 3.1, "highest_NQR_line_MHz": 0.924}, "Ag": {"Vzz_1e21_V_per_m2": -3.28, "asymmetry": 0.0}}}, "structure": {"cell": {"a": 4.322, "c": 10.752}, "sites": [["Y", "1a", 0, 0, 0], ["Mg", "1b", 0, 0, 0.5], ["Mg", "1d", 0.5, 0.5, 0.5], ["Mg", "4i", 0, 0.5, 0.2804], ["Ag", "2h", 0.5, 0.5, 0.1233]], "relaxed_in": "r²SCAN", "starting_structure": "a calculated one from the Alexandria database"}, "ground_state": {"method": "r²SCAN", "program": "dft", "energy_above_hull_meV_per_atom": 55, "magnetic_order": "none"}, "notes_on_the_results": {"notes": ["At Mg1, a coarser mesh of k-points changes the gradient by 10%.", "At Mg2, a coarser mesh of k-points changes the gradient by 72%.", "At Y and Ag, a coarser mesh of k-points may change the gradient by up to a quarter, or by 0.04 × 10²¹ V/m² where it is small.", "At Mg2 the asymmetry comes out as 0.00, with Vzz along c, and 25Mg's coupling and highest NQR line as 0.127 and 0.038 MHz. Only Vzz is given as a value, and it shows only that the gradient is near zero, since in a metal so small a one may be mostly the k-mesh's noise."]}, "run_times": {"this_property": ["r²SCAN single point with electric field gradients (9 atoms, 1,960 k-points): 11 s on 16 vCPUs (AMD EPYC).", "r²SCAN single point with electric field gradients (9 atoms, 968 k-points): 18 s on 4 vCPUs (AMD EPYC).", "Together these used 4.1 vCPU-minutes."]}}